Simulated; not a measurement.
{"formula": "YAl7N8", "space_group": "Cm", "property": "point defect", "of": {"defect": "Pr on Y's site"}, "method": {"name": "HSE06 supercell at one k-point, with the atoms held where r²SCAN left them after a search in PBEsol, and corrected for its size, with the 4f electrons of Pr held in the core, as many as Pr³⁺ has", "program": "VASP 6.6.1, with our DFT code for the band gap and the permittivities, and pydefect 0.10.1 for the correction", "known_error": "This sort of defect wasn't checked systematically, but donors' levels deeper than 0.1 eV were 0.3 eV from measured ones on average, and anion vacancies' 0.5 eV; any level at which the 4f shell of Pr gains or loses an electron is missing, and so is any charge that needs one."}, "notes": ["Charges from +2 to −2 were calculated, in a supercell of 64 atoms whose images lie 9.8 Å apart. There, at one mean-value k-point, away from Γ, VASP relaxed 14 defect structures with PBEsol, and then, with r²SCAN, the best at each charge that the defect held. A relaxation stops, often at its first step in the second functional, once it is predicted to gain under 4 meV more in the first or 8 meV in the second, and that gain is counted. One that runs out of steps may have up to 50 meV left. The size correction (after Kumagai and Oba) uses a static permittivity of 8.8 to 10.2 by axis.", "The 4f electrons of Pr are held in the core, so any band edge, level or trapping that they would bring is left out.", "An electron that might trap itself beside it wasn't sought. Only the nearest neighbours are listed, so longer bonds may be left out.", "The remaining notes are on the crystal's structure and ground state.", "The gap in r²SCAN is typically 20 to 30% too narrow, by our tests."], "caution": "Some of these results are doubtful; see the notes after them.", "structure": {"cell": {"a": 10.182, "b": 6.377, "c": 7.505, "beta": 132.21}, "sites": [["Y", "2a", 0, 0, 0], ["Al", "2a", 0.0957, 0, 0.6747], ["Al", "2a", 0.5066, 0, 0.017], ["Al", "2a", 0.5782, 0, 0.6701], ["Al", "4b", 0.2526, 0.2555, 0.5069], ["Al", "4b", 0.3453, 0.2474, 0.1841], ["N", "2a", 0.219, 0, 0.0078], ["N", "2a", 0.285, 0, 0.6752], ["N", "2a", 0.7011, 0, 0.0124], ["N", "2a", 0.7467, 0, 0.6391], ["N", "4b", 0.0348, 0.2706, 0.1953], ["N", "4b", 0.4445, 0.2547, 0.5126]], "relaxed_in": "r²SCAN", "starting_structure": "an ordered model of a disordered alloy, made by putting other elements into a structure from the Materials Project or the Crystallography Open Database and relaxing it with the learned potential PET-OMat"}, "values": {"host_band_gap_eV": 4.53, "stable_charges": null, "transition_levels": [{"charges": "+1/0", "above_valence_band_eV": null, "below_conduction_band_eV": null}]}, "ground_state": {"method": "r²SCAN", "program": "our DFT code", "energy_above_hull_meV_per_atom": 152, "magnetic_order": "none"}, "notes_on_the_results": {"notes": ["VASP then ran HSE06 on three of the defect's structures and on the perfect cell, with the atoms held. Those are the states that were stable in r²SCAN or might become so, and the hybrid hasn't tested any other charge. The valence-band top is the perfect cell's highest level, moved by r²SCAN's step from its k-point to the true top, and the gap of 4.5 eV is HSE06's by our DFT code.", "The study in r²SCAN has these doubts. At a charge of +1, but for the move of the valence-band top to HSE06's, holes are bound hardly more deeply than in the perfect crystal, if at all, and may lie on the host. So that charge isn't counted. Whether a charge more positive than 0 is stable isn't known, since that turns on an energy that this method can't give. The hybrid ran only on its structures, so a level beside a charge of +1 isn't settled here either.", "As the Fermi level rises through the gap, the defect's charge seems to go from +1 to 0. (+1/0) isn't settled, and came out 0.58 eV above the valence-band top and 3.95 eV below the conduction-band bottom. No negative state was found to be stable in the gap.", "Counting from the valence-band top, the study from r²SCAN's energies, in the same gap, has (+1/0) at 0.84 eV. Not all of that study's levels are settled.", "At a charge of 0, it has 4 N at 2.23 to 2.30 Å, where Y had 4 N at 2.13 to 2.19 Å. At a charge of +1, with one unpaired electron and 56% of the atoms' spin on one N, it has 4 N at 2.21 to 2.29 Å, where Y had 4 N at 2.13 to 2.19 Å.", "HSE06 often makes so wide a gap too narrow, by a few tenths of an eV or, in the widest, by over 2 eV, so levels may lie further from one edge or both than is given, and one just inside the true gap may be missed."]}, "run_times": {"this_property": ["Our DFT code, r²SCAN single point (16 atoms, 45 k-points): 6 s on 4 vCPUs (AMD EPYC).", "Our DFT code, HSE06 single point with band energies (16 atoms, 3×3×3 k-mesh, bands at 1 k-point): 25 s on 16 vCPUs (AMD EPYC).", "Our DFT code, r²SCAN single point with band energies (16 atoms, 108 k-points, bands at 4 k-points): 12 s on 4 vCPUs (AMD EPYC).", "Our DFT code, r²SCAN DFPT Γ-point phonons, permittivity and Born charges with their ground state (16 atoms, 45 k-points, 45-point k-mesh for the density and further k-points of its own for the field's response): 26 s on 16 vCPUs (AMD EPYC).", "pydefect, finite-size charge corrections, 25 runs: 2 to 3 s each on 4 vCPUs (AMD EPYC), summing to 58 s.", "Its runs, timed or not, include those on the perfect crystal, and the semilocal search for the defect's structures."]}}